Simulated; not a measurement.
{"material": "amorphous SiO₂/largely crystalline HfO₂ with an oxide layer of 75% Mg and 25% Sc", "family": "dipole layers between amorphous silica and largely crystalline hafnia", "design": {"dopant": "Mg", "codopant": "Sc", "share": 25}, "added_cations_1e14_per_cm2": {"Mg": 5.44, "Sc": 1.81}, "method": "Learned potentials made this structure. NEP89 quenched the two films, and PET-MAD relaxed them, and then, with every mass set to 25 u, melted the middle of the stack at 5000 K, held it at 3200 K for 4.5 ps, cooled it to 1400 K in 9 ps and then to 100 K, and relaxed it. r²SCAN at 500 eV (PAW, Γ point, dipole correction) then relaxed it for up to 12 steps, towards 0.12 eV/Å. Atoms tagged 0 stayed where the potentials put them, and those tagged 2 moved as one body. The undoped stacks' and crystalline oxides' values were calculated beforehand in the DFT code, with the same PAW files. A threshold shift is the vacuum step of a blank, which is the same stack with a layer of HfO₂, less this stack's.", "check_against_measurements": "This method missed its check: for six elements, differences between mean shifts were 0.32 V off, where 0.25 was allowed and predicting no change gives 0.44. That supports a large change's direction, and not its size. The other quantities are unchecked. Measured with Sc alone, in other stacks: −0.05 V for a whole film of its oxide, with fixed charge taken out (Adachi et al., ECS Transactions 11(4), 157, 2007).", "limits": "There is no silicon channel, gate metal or fixed charge, and the layer was put at the interface by hand. The potentials have no explicit long-range electrostatics. PET-MAD's energies favour large dipoles more than r²SCAN's do, so it probably exaggerates differences between layers. The slab's free faces can set its gap. The melt's height is fixed by an assumed volume for each oxide, which the added thickness mostly repeats.", "note": "This is one small glass. Its step scatters from glass to glass by 0.6 to 1.2 V, depending on the layer, so only the mean of many is a prediction. A state's shares are as the DFT code divides it among the atoms, and another division would give other shares.", "zero_of_the_shifts": "The blank only adds HfO₂ to HfO₂, which should shift nothing, yet its vacuum step lies 0.26 ± 0.05 V from that of the stack with no layer, for an unknown cause. So the zero of these shifts is unsure by about that much, and those from the blank were mostly more negative than the measured ones.", "threshold_shift_of_all_cells_V": {"mean": -0.385, "standard_error": 0.079, "cells": 128, "mean_from_the_stack_with_no_layer": -0.121}, "r2SCAN": {"vacuum_step_hafnia_less_silica_eV": -0.301, "slab_gap_eV": 3.909, "highest_filled_state_shares": {"Si": 0.0, "O": 0.94, "Hf": 0.03, "Mg": 0.01, "Sc": 0.01}, "lowest_empty_state_shares": {"Si": 0.13, "O": 0.62, "Hf": 0.1, "Mg": 0.13, "Sc": 0.02}, "threshold_shift_V": -1.207, "largest_force_left_eV_per_angstrom": 0.1, "dopants": {"Mg": {"effective_coordination_number": 4.21, "oxygen_bond_angstrom": 2.038, "share_of_its_oxygens_on_Si": 0.54, "share_of_its_oxygens_on_Hf": 0.71}, "Sc": {"effective_coordination_number": 4.96, "oxygen_bond_angstrom": 2.052, "share_of_its_oxygens_on_Si": 0.36, "share_of_its_oxygens_on_Hf": 0.82}}, "Si_O_Si_bridges": 39, "oxygens_on_one_Si": 18, "O_O_bonds": 0}, "structure_from_the_learned_potentials": {"cell_angstrom": [10.5, 10.5, 28.0], "elements": "Si O O O O O O Si O Si O O Si O Si Si O O O O O O O Si O Si Si Si O Si O O Si O Si O O O Si Si O O O O O O Si Si O O O O O O Si Si O O O O O Si Si O O O O Si O Si O Si O Hf Hf O Hf Hf Hf O O Hf Hf O O Hf Hf O Hf O O O O O O O Hf O Hf Hf O O O Hf O O O O O O Hf O O Hf O O O Hf O O O Hf O O O Hf O Hf O O O O O O O Hf Hf O Hf Hf O O O O O Mg Sc Mg O Mg Mg O Mg O Sc O Mg O O O O", "tags": "00010101010100010110011010101001110000010110100111100011001011001011111012222121222122121121212221111221221122111111122222211221112121211221211111111111111111111", "positions_angstrom": [[4.192, 7.309, 6.142], [10.113, 2.678, 6.818], [5.676, 0.878, 5.02], [4.696, 4.629, 11.905], [7.445, 2.252, 6.526], [2.355, 5.125, 10.889], [2.158, 2.069, 6.297], [3.859, 5.764, 11.101], [2.629, 6.923, 5.915], [9.917, 3.082, 14.652], [1.363, 6.406, 8.243], [1.791, 9.445, 10.277], [7.486, 5.762, 8.477], [6.693, 7.176, 8.364], [5.198, 10.013, 5.84], [8.425, 0.315, 9.68], [8.448, 8.192, 6.276], [7.698, 5.043, 9.887], [7.579, 0.813, 13.236], [10.499, 6.681, 5.875], [5.989, 3.708, 5.153], [10.063, 4.558, 13.94], [8.004, 8.666, 12.852], [3.377, 1.341, 7.093], [1.041, 10.293, 12.45], [1.363, 6.176, 6.615], [0.498, 0.478, 13.86], [5.959, 2.256, 5.903], [2.934, 3.034, 13.036], [1.162, 3.162, 6.979], [6.44, 9.789, 6.861], [6.118, 7.021, 13.534], [0.804, 0.091, 10.866], [9.745, 10.44, 10.536], [8.837, 1.728, 7.123], [5.156, 6.067, 5.783], [8.263, 9.516, 8.679], [6.666, 4.734, 7.523], [5.213, 7.354, 8.98], [7.712, 7.102, 13.298], [4.788, 8.552, 5.236], [3.605, 2.698, 10.457], [4.675, 6.013, 9.717], [4.737, 2.256, 7.003], [7.245, 0.791, 10.681], [1.644, 3.34, 8.534], [6.424, 5.077, 5.929], [7.043, 1.746, 12.013], [9.736, 10.085, 14.264], [8.527, 2.97, 15.448], [8.1, 5.925, 12.234], [8.926, 6.031, 7.793], [8.643, 1.626, 8.731], [3.774, 10.405, 6.509], [2.267, 6.873, 14.989], [8.412, 4.638, 11.302], [4.245, 7.67, 7.74], [7.83, 5.786, 5.428], [2.272, 8.049, 13.879], [1.404, 4.589, 6.292], [8.496, 6.86, 14.67], [8.146, 9.92, 13.923], [8.938, 6.659, 6.283], [8.978, 0.225, 6.511], [10.365, 1.965, 13.545], [2.813, 1.052, 8.59], [3.89, 2.197, 15.906], [2.323, 2.301, 9.608], [5.462, 2.12, 12.223], [4.155, 3.08, 11.993], [10.04, 4.534, 11.037], [8.029, 9.513, 7.069], [7.852, 3.183, 11.831], [9.537, 1.432, 22.553], [4.289, 9.266, 21.452], [0.79, 7.826, 22.976], [6.038, 1.43, 22.553], [7.85, 3.287, 17.389], [9.537, 6.682, 22.552], [6.042, 4.508, 17.273], [2.539, 8.149, 21.159], [7.787, 9.268, 21.455], [2.538, 6.678, 22.549], [2.59, 4.141, 17.348], [0.784, 5.386, 22.918], [0.788, 4.015, 21.45], [9.456, 5.913, 18.927], [7.783, 5.388, 22.925], [2.515, 0.003, 18.885], [9.301, 2.128, 18.137], [7.789, 2.58, 22.979], [4.465, 9.832, 14.127], [6.038, 2.901, 21.164], [1.197, 1.622, 10.521], [7.789, 7.83, 22.98], [4.287, 7.827, 22.978], [7.786, 4.018, 21.453], [2.175, 5.401, 14.255], [3.573, 0.225, 15.642], [7.976, 8.756, 17.094], [7.586, 9.856, 18.87], [2.538, 2.898, 21.158], [4.286, 2.577, 22.978], [1.006, 5.039, 12.518], [7.783, 0.139, 22.928], [9.526, 0.179, 20.968], [6.354, 2.004, 17.817], [9.243, 7.163, 17.244], [0.79, 2.577, 22.977], [2.533, 0.174, 20.967], [2.489, 5.517, 18.898], [7.452, 9.531, 15.32], [7.805, 6.902, 19.371], [4.503, 3.121, 17.686], [4.097, 6.683, 18.653], [4.314, 9.39, 19.314], [7.811, 4.355, 19.213], [0.788, 9.265, 21.451], [9.536, 8.153, 21.164], [6.033, 0.178, 20.968], [0.784, 0.136, 22.92], [4.288, 4.016, 21.451], [2.534, 5.424, 20.966], [5.178, 10.09, 16.941], [4.311, 4.252, 19.365], [6.038, 6.679, 22.552], [6.032, 5.427, 20.966], [6.14, 5.909, 18.817], [0.846, 9.477, 19.356], [9.692, 9.684, 17.232], [4.288, 0.136, 22.923], [6.256, 7.475, 17.423], [6.039, 8.152, 21.164], [0.759, 4.224, 19.356], [9.525, 5.428, 20.967], [5.794, 0.29, 18.75], [0.566, 3.077, 17.712], [9.537, 2.903, 21.164], [2.538, 1.429, 22.55], [4.44, 7.945, 13.701], [4.287, 5.385, 22.922], [1.754, 0.541, 14.842], [4.034, 1.488, 18.79], [9.563, 4.65, 17.25], [0.62, 6.776, 11.861], [0.703, 5.799, 9.853], [4.421, 8.191, 17.394], [0.608, 8.364, 17.549], [0.903, 6.732, 18.766], [2.595, 3.406, 14.961], [3.371, 9.454, 9.145], [1.081, 7.003, 16.04], [1.794, 8.285, 12.02], [0.72, 3.096, 15.667], [9.819, 6.002, 15.702], [3.815, 7.137, 15.542], [9.7, 0.279, 18.84], [4.956, 8.673, 9.844], [3.662, 7.172, 11.926], [1.34, 1.398, 18.214], [2.634, 9.464, 17.077]]}, "structure_after_r2SCAN": {"cell_angstrom": [10.5, 10.5, 28.0], "elements": "Si O O O O O O Si O Si O O Si O Si Si O O O O O O O Si O Si Si Si O Si O O Si O Si O O O Si Si O O O O O O Si Si O O O O O O Si Si O O O O O Si Si O O O O Si O Si O Si O Hf Hf O Hf Hf Hf O O Hf Hf O O Hf Hf O Hf O O O O O O O Hf O Hf Hf O O O Hf O O O O O O Hf O O Hf O O O Hf O O O Hf O O O Hf O Hf O O O O O O O Hf Hf O Hf Hf O O O O O Mg Sc Mg O Mg Mg O Mg O Sc O Mg O O O O", "tags": "00010101010100010110011010101001110000010110100111100011001011001011111012222121222122121121212221111221221122111111122222211221112121211221211111111111111111111", "positions_angstrom": [[4.192, 7.309, 6.142], [10.113, 2.678, 6.818], [5.676, 0.878, 5.02], [4.703, 4.591, 11.847], [7.445, 2.252, 6.526], [2.379, 5.018, 10.788], [2.158, 2.069, 6.297], [3.851, 5.703, 11.02], [2.629, 6.923, 5.915], [9.928, 2.961, 14.557], [1.363, 6.406, 8.243], [1.699, 9.39, 10.166], [7.486, 5.762, 8.477], [6.693, 7.176, 8.364], [5.198, 10.013, 5.84], [8.385, 0.319, 9.679], [8.448, 8.192, 6.276], [7.714, 5.014, 9.865], [7.553, 0.722, 13.156], [10.499, 6.681, 5.875], [5.989, 3.708, 5.153], [10.06, 4.443, 13.865], [7.993, 8.564, 12.757], [3.377, 1.341, 7.093], [1.066, 10.21, 12.375], [1.363, 6.176, 6.615], [0.504, 0.364, 13.791], [5.959, 2.256, 5.903], [2.855, 3.118, 12.987], [1.162, 3.162, 6.979], [6.44, 9.789, 6.861], [6.084, 6.933, 13.427], [0.758, 0.043, 10.815], [9.677, 10.445, 10.576], [8.837, 1.728, 7.123], [5.156, 6.067, 5.783], [8.263, 9.516, 8.679], [6.666, 4.734, 7.523], [5.213, 7.354, 8.98], [7.685, 7.015, 13.243], [4.788, 8.552, 5.236], [3.591, 2.619, 10.468], [4.7, 5.977, 9.661], [4.737, 2.256, 7.003], [7.154, 0.782, 10.62], [1.644, 3.34, 8.534], [6.424, 5.077, 5.929], [6.987, 1.698, 11.985], [9.726, 9.969, 14.145], [8.539, 2.808, 15.343], [8.121, 5.836, 12.209], [8.926, 6.031, 7.793], [8.643, 1.626, 8.731], [3.774, 10.405, 6.509], [2.239, 6.855, 14.9], [8.423, 4.553, 11.27], [4.245, 7.67, 7.74], [7.83, 5.786, 5.428], [2.256, 8.018, 13.785], [1.404, 4.589, 6.292], [8.436, 6.791, 14.639], [8.132, 9.825, 13.82], [8.938, 6.659, 6.283], [8.978, 0.225, 6.511], [10.38, 1.85, 13.446], [2.813, 1.052, 8.59], [3.91, 2.083, 15.791], [2.3, 2.28, 9.604], [5.413, 2.088, 12.262], [4.127, 3.064, 11.98], [10.04, 4.405, 10.996], [8.029, 9.513, 7.069], [7.81, 3.119, 11.794], [9.536, 1.27, 22.439], [4.288, 9.103, 21.338], [0.789, 7.664, 22.863], [6.036, 1.268, 22.44], [7.85, 3.139, 17.276], [9.536, 6.519, 22.438], [6.051, 4.358, 17.164], [2.538, 7.987, 21.046], [7.785, 9.106, 21.342], [2.537, 6.516, 22.435], [2.617, 4.037, 17.172], [0.783, 5.224, 22.805], [0.787, 3.853, 21.337], [9.44, 5.766, 18.828], [7.782, 5.226, 22.812], [2.512, -0.136, 18.776], [9.304, 1.987, 18.045], [7.788, 2.418, 22.865], [4.466, 9.761, 14.004], [6.037, 2.739, 21.05], [1.159, 1.578, 10.475], [7.788, 7.667, 22.866], [4.286, 7.664, 22.864], [7.785, 3.856, 21.34], [2.132, 5.375, 14.196], [3.595, 0.119, 15.553], [7.96, 8.626, 16.964], [7.583, 9.696, 18.758], [2.537, 2.736, 21.045], [4.284, 2.415, 22.864], [1.059, 4.853, 12.476], [7.782, -0.023, 22.814], [9.525, 0.017, 20.854], [6.368, 1.856, 17.726], [9.23, 7.032, 17.173], [0.789, 2.415, 22.863], [2.532, 0.012, 20.853], [2.489, 5.36, 18.781], [7.427, 9.446, 15.207], [7.792, 6.739, 19.29], [4.524, 2.967, 17.582], [4.096, 6.535, 18.556], [4.312, 9.239, 19.198], [7.822, 4.204, 19.094], [0.787, 9.103, 21.337], [9.535, 7.991, 21.05], [6.032, 0.016, 20.854], [0.783, -0.026, 22.807], [4.286, 3.854, 21.337], [2.533, 5.262, 20.852], [5.208, 9.948, 16.832], [4.298, 4.093, 19.245], [6.037, 6.516, 22.439], [6.031, 5.265, 20.852], [6.137, 5.759, 18.714], [0.831, 9.349, 19.231], [9.667, 9.557, 17.1], [4.287, -0.027, 22.81], [6.259, 7.33, 17.332], [6.038, 7.989, 21.05], [0.794, 4.049, 19.236], [9.524, 5.266, 20.853], [5.796, 0.142, 18.648], [0.548, 2.92, 17.6], [9.536, 2.74, 21.05], [2.537, 1.267, 22.437], [4.419, 7.883, 13.588], [4.286, 5.222, 22.808], [1.753, 0.398, 14.773], [4.043, 1.335, 18.676], [9.565, 4.517, 17.131], [0.664, 6.605, 11.814], [0.698, 5.739, 9.85], [4.422, 8.058, 17.314], [0.581, 8.243, 17.474], [0.908, 6.574, 18.656], [2.612, 3.415, 15.0], [3.337, 9.413, 9.135], [1.048, 6.972, 15.94], [1.74, 8.189, 11.93], [0.73, 2.965, 15.564], [9.81, 5.911, 15.614], [3.798, 7.079, 15.437], [9.669, 0.121, 18.732], [4.94, 8.667, 9.845], [3.627, 7.115, 11.817], [1.384, 1.262, 18.04], [2.667, 9.344, 16.976]]}, "run_times": ["melt and quench of 2 cells with the learned potential PET-MAD, 64 runs (161 atoms): 1,972 to 5,791 s each on 4 vCPUs (AMD EPYC, Intel Xeon).", "r²SCAN relaxation, 128 runs (161 atoms): 85 to 767 s each on 16 vCPUs (AMD EPYC, Intel Xeon).", "HSE06 single point, 4 runs (161 atoms): 411 to 1,130 s each on 16 vCPUs (AMD EPYC, Intel Xeon)."]}